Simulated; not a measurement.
{"formula": "CaAgGe2O6", "space_group": "C2/c", "property": "electric field gradients and quadrupole couplings", "method": {"name": "r²SCAN", "program": "dft", "known_error": "In our tests on 74 crystals, none a known magnet or with a U, 83 quadrupole couplings lay typically 10% from the measured ones, but small ones can be far off, and in four salts with nearly degenerate d orbitals Fe's Mössbauer splittings were mostly 1.6 to 3 times too large."}, "notes": ["The gradients are for atoms at rest. Vzz is the tensor's principal value of largest size. A coupling is the size of eQVzz/h, for the isotope's tabulated quadrupole moment Q (Stone, IAEA, INDC(NDS)-0833, 2021). A site's number counts its element's sites in the structure's order.", "The gradients are those of the magnetic state, whose order, uneven filling of the orbitals or slight distortion can give a site a gradient or an asymmetry that the structure's symmetry forbids. Where it makes a site's atoms differ, the largest is given. An NQR line leaves out the hyperfine field of that order, which would split it.", "The remaining notes are on the crystal's structure and ground state.", "r²SCAN can choose the wrong magnetic order, or give one to a crystal that really has none."], "caution": "Some of these results are doubtful; see the notes after them.", "values": {"sites": {"Ag": {"Vzz_1e21_V_per_m2": -4.01, "asymmetry": 0.79}, "Ca": {"Vzz_1e21_V_per_m2": 0.94, "asymmetry": 0.9, "isotope": "43Ca", "quadrupole_coupling_size_MHz": 0.928, "highest_NQR_line_MHz": 0.181}, "Ge": {"Vzz_1e21_V_per_m2": -7.65, "asymmetry": 0.17, "isotope": "73Ge", "quadrupole_coupling_size_MHz": 36.2, "highest_NQR_line_MHz": 6.02}, "O1": {"Vzz_1e21_V_per_m2": 9.13, "asymmetry": 0.51, "Vzz_axis": "towards a neighbouring Ge", "isotope": "17O", "quadrupole_coupling_size_MHz": 5.65, "highest_NQR_line_MHz": 1.62}, "O2": {"Vzz_1e21_V_per_m2": -9.95, "asymmetry": 0.76, "Vzz_axis": "at 89° to its shortest bond (to Ge)", "isotope": "17O", "quadrupole_coupling_size_MHz": 6.16, "highest_NQR_line_MHz": 1.7}, "O3": {"Vzz_1e21_V_per_m2": 11.4, "asymmetry": 0.32, "Vzz_axis": "at 23° to its shortest bond (to Ge)", "isotope": "17O", "quadrupole_coupling_size_MHz": 7.05, "highest_NQR_line_MHz": 2.07}}}, "structure": {"cell": {"a": 10.498, "b": 9.696, "c": 5.679, "beta": 108.54}, "sites": [["Ag", "4e", 0, 0.2271, 0.25], ["Ca", "4e", 0, 0.6016, 0.25], ["Ge", "8f", 0.2013, 0.0835, 0.7215], ["O", "8f", 0.1249, 0.4154, 0.1628], ["O", "8f", 0.1257, 0.2413, 0.6181], ["O", "8f", 0.1372, 0.0279, 0.9611]], "relaxed_in": "r²SCAN", "starting_structure": "a calculated one from the Alexandria database"}, "ground_state": {"method": "r²SCAN", "program": "dft", "energy_above_hull_meV_per_atom": 67, "magnetic_order": "antiferromagnetic", "kind_of_order_is_decided_in_this_method": false}, "notes_on_the_results": {"notes": ["By Löwdin's projections, O1's p orbital along the axis of Vzz holds 1.55 electrons, and the two across it 1.76 each on average; O2's p orbital along the axis of Vzz holds 1.84 electrons, and the two across it 1.60 each on average; O3's p orbital along the axis of Vzz holds 1.50 electrons, and the two across it 1.79 each on average. These counts move charge from anions to cations, so they compare only between sites with like neighbours, and to about 0.03 electron. In our tests such counts followed large changes of a gradient, but not always those of about 10%.", "Where the asymmetry is near 1, Vzz's sign and axis say little.", "The remaining notes are on the crystal's structure and ground state.", "The magnetic order is undecided, since the lowest states are too close to rank with confidence.", "The gap depends on the order: in r²SCAN and on the same k-points, another state, with a net moment of 1.0 μB per formula unit, has a gap that is 0.15 eV narrower.", "Without a U, the gap in r²SCAN of a compound with moments on an open d shell can be several times too narrow."]}, "run_times": {"this_property": ["r²SCAN single point with electric field gradients (40 atoms, 72 k-points, spin-polarised): 1.9 min on 16 vCPUs (AMD EPYC).", "r²SCAN single point (40 atoms, 72 k-points, spin-polarised): 2.3 min on 16 vCPUs (AMD EPYC).", "Together these used 67 vCPU-minutes."]}}